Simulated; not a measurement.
{"material": "amorphous Hf₁O₁.₇₁N₀.₁₉ on monolayer MoS₂", "family": "amorphous insulators on monolayer channels", "design": {"channel": "MoS2", "host": "Hf", "guest": null, "share": 0.3, "nitrogen": 0.1}, "what": "one periodic stack of amorphous Hf₁O₁.₇₁N₀.₁₉ and monolayer MoS₂, with two interfaces", "formula": "Hf38Mo12H8N8O68S24", "method": "A stack is periodic, with one perfect trigonal prismatic sheet of 12 formula units between the two faces of a film of the insulator. The film was melted and quenched alone by the learned potential PET-MAD, with every mass set to 25 u, and four hydrogens on each face, which extra anions balance (two H₂O in an oxide). Restraints kept it within 21 Å, the anions apart, and each hydrogen on an anion near its face. That potential, with D3's dispersion, laid the sheet on the film and set the stack's height. Then r²SCAN+rVV10 relaxed its atoms for up to about eight steps at Γ, and r²SCAN at one other k-point lined up the sheet and the film's middle by the potentials at their atoms. The insulator's edges are medians over 6 cells of the glass alone, which PET-MAD quenched and r²SCAN relaxed. They are from PBE0 with 1/ε∞ of exact exchange, in one snapshot of PET-MAD's zero-point and 300 K vibrations. The sheet is cut from the 2H crystal, as r²SCAN+rVV10 relaxes that. Its edges are the free sheet's in HSE06, each moved as spin–orbit coupling moves r²SCAN's. The code is our DFT code, but for the crystal, the spin–orbit shifts and the glass's ε∞, which are VASP's.", "check_against_measurements": {"summary": "This method failed its check, against 20 barriers for holes by photoemission on MoS₂ and WS₂ of one or more layers. A change of insulator was 1.31 eV off (root mean square), where 0.5 was allowed and predicting no change gives 1.28. The values were 1.0 eV off, and the worst, one each of TiO₂ and ZnO, 2.5 eV. Three changes of channel on silica were 0.95 eV off, against 0.57. Six conduction edges by internal photoemission were from 0.4 eV too low to 1.4 eV too high. These figures are from before hydrogen was tethered to the anions in the melt. The channel's gap, which the barrier for electrons subtracts, is unchecked, as are the density, the permittivity and the bonds.", "properties": {}}, "caveats": ["The barriers rest on the dipoles of the film's faces, which the potential and the assumed amount of hydrogen set, and the standard errors leave that out. The potential feels no long-range field, and nothing keeps a film unpolarised. So a stack's barriers are for the film's middle, between faces whose own can differ by 2 eV. An insulator that is grown on a sheet may meet it quite differently, and its screening of the sheet's gap isn't included.", "A stack has a gap if r²SCAN gives it over 0.3 eV at its one k-point. The others are averaged in, and the mean is unsound if they are the majority.", "By our own rule, a cell is partly crystallised if its cations' strongest Bragg peak is over half a perfect crystal's. Glassy ones have 0.15 to 0.4 of it, and some lie between.", "The hybrid's gaps of these glasses can miss those of real films by about 2 eV either way. Silica's is 9.9 eV against a measured 8.9 (Afanas'ev and Stesmans, 2000).", "The quick quench leaves defects in some films, such as molecules of water, or silicon with under four anions."], "against_photoemission": "This very pair wasn't compared. In the check's HfO₂ on multilayer MoS₂, the barrier for holes is 0.19 eV above the median of 2 series of measurements (whose values span 0.2 eV). Nitrogen moves the valence edge, and this design may miss by another amount.", "this_stack": {"electron_barrier_ev": 2.35, "hole_barrier_ev": 0.858, "r2scan_gap_at_one_k_point_ev": 1.655}, "mean_of_all_stacks": {"electron_barrier_ev": 2.334, "hole_barrier_ev": 0.873, "percent_with_a_gap": 100.0}, "partly_crystallised": false, "strongest_bragg_peak_of_the_cations": 0.32, "closest_pair_across_without_hydrogen": {"atoms": "S–O", "angstrom": 2.99}, "hydrogens_on_no_anion": 0, "oxygens_with_two_or_more_hydrogens": 0, "quench_ps": 13.8, "structure_from_learned_potential": {"lattice_angstrom": [[11.0, 0.0, 0.0], [-5.5, 9.526, 0.0], [0.0, 0.0, 24.564]], "sites_fractional": [["Mo", 0.1572, 0.6605, 0.063], ["S", 0.8233, 0.3273, 0.9997], ["S", 0.8239, 0.3267, 0.1258], ["Mo", 0.3233, 0.9931, 0.0631], ["S", 0.9905, 0.6604, 0.9999], ["S", 0.9905, 0.661, 0.1264], ["Mo", 0.158, 0.16, 0.0623], ["S", 0.8235, 0.825, 0.9989], ["S", 0.8238, 0.8279, 0.1258], ["Mo", 0.324, 0.494, 0.063], ["S", 0.9913, 0.1608, 0.9987], ["S", 0.988, 0.1584, 0.1236], ["Mo", 0.4893, 0.8259, 0.0624], ["S", 0.1585, 0.4951, 0.9995], ["S", 0.1569, 0.4937, 0.1261], ["Mo", 0.4902, 0.327, 0.0631], ["S", 0.1573, 0.9927, 0.9994], ["S", 0.1566, 0.9937, 0.1262], ["Mo", 0.6569, 0.6611, 0.063], ["S", 0.3249, 0.328, 0.9996], ["S", 0.3237, 0.3273, 0.1261], ["Mo", 0.8227, 0.9913, 0.0612], ["S", 0.4902, 0.66, 0.9996], ["S", 0.4902, 0.6609, 0.1263], ["Mo", 0.6561, 0.1593, 0.0625], ["S", 0.323, 0.8269, 0.9996], ["S", 0.3239, 0.827, 0.1262], ["Mo", 0.8236, 0.4944, 0.0631], ["S", 0.4893, 0.1602, 0.9998], ["S", 0.4903, 0.1602, 0.1262], ["Mo", 0.9899, 0.8268, 0.0629], ["S", 0.6562, 0.4945, 0.0001], ["S", 0.6568, 0.4946, 0.1264], ["Mo", 0.9912, 0.328, 0.0622], ["S", 0.6555, 0.9927, 0.9987], ["S", 0.6576, 0.992, 0.1243], ["O", 0.1048, 0.2568, 0.2381], ["Hf", 0.6733, 0.4911, 0.8259], ["Hf", 0.1249, 0.7141, 0.6472], ["O", 0.8309, 0.0018, 0.6695], ["O", 0.9172, 0.8896, 0.4159], ["O", 0.112, 0.1308, 0.6729], ["O", 0.8198, 0.7717, 0.6533], ["O", 0.7786, 0.9683, 0.7892], ["N", 0.7432, 0.2943, 0.3904], ["O", 0.0661, 0.5426, 0.4909], ["N", 0.557, 0.0477, 0.3402], ["Hf", 0.3861, 0.5516, 0.4731], ["O", 0.0342, 0.3072, 0.3969], ["Hf", 0.8225, 0.1224, 0.5492], ["O", 0.7389, 0.9076, 0.5758], ["O", 0.9761, 0.2698, 0.7087], ["O", 0.3195, 0.1155, 0.3939], ["Hf", 0.3428, 0.9516, 0.3509], ["Hf", 0.9191, 0.0871, 0.4074], ["O", 0.7744, 0.6753, 0.3532], ["O", 0.6625, 0.0719, 0.2439], ["O", 0.1045, 0.5813, 0.7812], ["O", 0.3312, 0.0972, 0.2924], ["Hf", 0.4364, 0.4693, 0.7551], ["O", 0.8809, 0.5642, 0.596], ["Hf", 0.7198, 0.7265, 0.5439], ["O", 0.3179, 0.1944, 0.5921], ["O", 0.3052, 0.8165, 0.6826], ["Hf", 0.7467, 0.4777, 0.3569], ["O", 0.93, 0.8218, 0.5539], ["O", 0.5702, 0.6245, 0.6007], ["N", 0.5903, 0.6574, 0.7191], ["O", 0.6096, 0.1142, 0.7563], ["O", 0.2461, 0.4371, 0.7476], ["O", 0.5502, 0.5927, 0.8264], ["O", 0.8075, 0.7006, 0.7874], ["O", 0.2906, 0.632, 0.4239], ["O", 0.349, 0.061, 0.7415], ["O", 0.081, 0.1225, 0.4609], ["Hf", 0.4661, 0.4069, 0.6091], ["O", 0.6636, 0.145, 0.5757], ["Hf", 0.084, 0.2831, 0.3135], ["O", 0.1081, 0.8007, 0.4759], ["O", 0.9348, 0.3272, 0.5753], ["Hf", 0.6186, 0.0852, 0.4239], ["O", 0.772, 0.3026, 0.6807], ["O", 0.0045, 0.7496, 0.2779], ["O", 0.2784, 0.7571, 0.3243], ["O", 0.4323, 0.404, 0.5116], ["Hf", 0.1659, 0.342, 0.678], ["N", 0.7008, 0.9299, 0.392], ["O", 0.3846, 0.913, 0.5417], ["O", 0.6368, 0.444, 0.6652], ["Hf", 0.6667, 0.9302, 0.3068], ["Hf", 0.1454, 0.4934, 0.5627], ["O", 0.339, 0.6468, 0.5317], ["O", 0.8182, 0.8972, 0.2825], ["O", 0.8593, 0.1619, 0.3219], ["Hf", 0.6933, 0.7479, 0.4131], ["O", 0.1441, 0.4959, 0.3114], ["O", 0.7726, 0.4524, 0.7615], ["Hf", 0.4473, 0.1069, 0.5518], ["O", 0.483, 0.1595, 0.6502], ["Hf", 0.776, 0.6154, 0.7047], ["Hf", 0.9486, 0.6378, 0.5198], ["O", 0.7272, 0.4117, 0.8838], ["Hf", 0.7874, 0.1021, 0.734], ["N", 0.5102, 0.3468, 0.7838], ["Hf", 0.7197, 0.2282, 0.3057], ["O", 0.9664, 0.6325, 0.7017], ["Hf", 0.279, 0.097, 0.6717], ["O", 0.594, 0.7291, 0.4868], ["O", 0.1243, 0.8621, 0.3677], ["N", 0.8629, 0.4552, 0.29], ["O", 0.8083, 0.4243, 0.4991], ["O", 0.5086, 0.7381, 0.3017], ["O", 0.5582, 0.4024, 0.402], ["O", 0.9528, 0.5567, 0.3902], ["O", 0.5892, 0.3328, 0.3048], ["Hf", 0.6101, 0.781, 0.7877], ["O", 0.259, 0.4011, 0.6012], ["Hf", 0.1401, 0.9803, 0.4379], ["O", 0.3688, 0.3359, 0.6852], ["Hf", 0.2742, 0.7675, 0.4862], ["Hf", 0.6078, 0.3751, 0.4796], ["O", 0.7596, 0.6231, 0.483], ["O", 0.0544, 0.0889, 0.3449], ["O", 0.1419, 0.6875, 0.5686], ["Hf", 0.0617, 0.6329, 0.3209], ["O", 0.491, 0.597, 0.3981], ["Hf", 0.9257, 0.3782, 0.4384], ["N", 0.5437, 0.1738, 0.4792], ["Hf", 0.2049, 0.2231, 0.5267], ["Hf", 0.9711, 0.9646, 0.6214], ["O", 0.5932, 0.3528, 0.5666], ["Hf", 0.7653, 0.3532, 0.6028], ["Hf", 0.3453, 0.6075, 0.345], ["O", 0.1246, 0.9101, 0.6419], ["O", 0.5873, 0.9069, 0.7066], ["O", 0.3037, 0.3846, 0.3333], ["O", 0.1876, 0.3894, 0.4991], ["Hf", 0.5815, 0.2646, 0.722], ["Hf", 0.4265, 0.9234, 0.7433], ["O", 0.0148, 0.1227, 0.568], ["O", 0.8691, 0.2779, 0.7917], ["N", 0.8184, 0.1528, 0.469], ["Hf", 0.956, 0.4433, 0.7343], ["O", 0.3925, 0.9147, 0.4274], ["Hf", 0.6522, 0.8093, 0.6557], ["O", 0.4463, 0.8045, 0.7995], ["O", 0.2654, 0.0804, 0.5044], ["O", 0.1143, 0.5122, 0.6541], ["Hf", 0.4075, 0.279, 0.3445], ["Hf", 0.9518, 0.863, 0.3242], ["H", 0.8402, 0.4815, 0.2531], ["H", 0.7123, 0.0829, 0.2102], ["H", 0.0872, 0.2139, 0.203], ["H", 0.3708, 0.1085, 0.2565], ["H", 0.7477, 0.3827, 0.9179], ["H", 0.179, 0.5704, 0.7963], ["H", 0.9054, 0.7522, 0.7975], ["H", 0.8098, 0.2795, 0.8202]]}, "structure_after_r2scan": {"lattice_angstrom": [[11.0, 0.0, 0.0], [-5.5, 9.526, 0.0], [0.0, 0.0, 24.564]], "sites_fractional": [["Mo", 0.091, 0.6006, 0.0738], ["S", 0.7576, 0.2679, 0.0099], ["S", 0.7582, 0.2691, 0.1366], ["Mo", 0.2578, 0.934, 0.0742], ["S", 0.9251, 0.6018, 0.0102], ["S", 0.9245, 0.6011, 0.1375], ["Mo", 0.0917, 0.1008, 0.0738], ["S", 0.7578, 0.7664, 0.0098], ["S", 0.7575, 0.7677, 0.1373], ["Mo", 0.2575, 0.4337, 0.074], ["S", 0.9251, 0.101, 0.0099], ["S", 0.9219, 0.0988, 0.136], ["Mo", 0.4237, 0.7667, 0.0733], ["S", 0.0917, 0.4346, 0.0101], ["S", 0.0907, 0.4341, 0.1375], ["Mo", 0.4247, 0.2673, 0.0739], ["S", 0.0917, 0.9343, 0.0105], ["S", 0.0911, 0.9343, 0.1378], ["Mo", 0.591, 0.6008, 0.0737], ["S", 0.2581, 0.2674, 0.0103], ["S", 0.2588, 0.2675, 0.1374], ["Mo", 0.7566, 0.9328, 0.0728], ["S", 0.4239, 0.5999, 0.0101], ["S", 0.4243, 0.6008, 0.1374], ["Mo", 0.5912, 0.1004, 0.0736], ["S", 0.2571, 0.7675, 0.0102], ["S", 0.2578, 0.7668, 0.1375], ["Mo", 0.7581, 0.4352, 0.0735], ["S", 0.4242, 0.1004, 0.0104], ["S", 0.4254, 0.1008, 0.1377], ["Mo", 0.9246, 0.7678, 0.074], ["S", 0.5902, 0.4339, 0.0103], ["S", 0.5915, 0.4347, 0.1375], ["Mo", 0.9249, 0.2683, 0.0734], ["S", 0.5901, 0.9335, 0.0095], ["S", 0.5898, 0.932, 0.1364], ["O", 0.0841, 0.2497, 0.2353], ["Hf", 0.6914, 0.5133, 0.8216], ["Hf", 0.1406, 0.7313, 0.6435], ["O", 0.8457, 0.0162, 0.6661], ["O", 0.9386, 0.9072, 0.412], ["O", 0.128, 0.1477, 0.6697], ["O", 0.8342, 0.7868, 0.6481], ["O", 0.796, 0.9881, 0.7859], ["N", 0.7659, 0.3116, 0.3878], ["O", 0.0891, 0.5653, 0.4872], ["N", 0.5802, 0.065, 0.3353], ["Hf", 0.4058, 0.5698, 0.4696], ["O", 0.058, 0.3272, 0.3945], ["Hf", 0.8433, 0.1407, 0.5455], ["O", 0.7607, 0.9255, 0.572], ["O", 0.9924, 0.2872, 0.7035], ["O", 0.3442, 0.1348, 0.3895], ["Hf", 0.3654, 0.9688, 0.3461], ["Hf", 0.9378, 0.1026, 0.4033], ["O", 0.7973, 0.6925, 0.3494], ["O", 0.7107, 0.0947, 0.2404], ["O", 0.1155, 0.598, 0.7794], ["O", 0.3537, 0.1149, 0.2874], ["Hf", 0.4525, 0.4899, 0.7519], ["O", 0.9049, 0.5862, 0.5927], ["Hf", 0.7388, 0.7436, 0.5408], ["O", 0.3348, 0.2117, 0.589], ["O", 0.321, 0.833, 0.6797], ["Hf", 0.7708, 0.4949, 0.3532], ["O", 0.9499, 0.8404, 0.5495], ["O", 0.5863, 0.6403, 0.5968], ["N", 0.6079, 0.6755, 0.7147], ["O", 0.6292, 0.1336, 0.7501], ["O", 0.2614, 0.4558, 0.7433], ["O", 0.5673, 0.6139, 0.8209], ["O", 0.8276, 0.7197, 0.7835], ["O", 0.3135, 0.6521, 0.4198], ["O", 0.3702, 0.0845, 0.7378], ["O", 0.1023, 0.1413, 0.4574], ["Hf", 0.4836, 0.4236, 0.6057], ["O", 0.6856, 0.1643, 0.5722], ["Hf", 0.1086, 0.3025, 0.3131], ["O", 0.1308, 0.8223, 0.472], ["O", 0.9575, 0.3463, 0.5704], ["Hf", 0.6386, 0.1031, 0.4206], ["O", 0.7924, 0.3268, 0.6753], ["O", 0.0276, 0.7664, 0.2741], ["O", 0.3028, 0.7748, 0.32], ["O", 0.4507, 0.4205, 0.507], ["Hf", 0.1827, 0.3584, 0.6739], ["N", 0.7205, 0.9434, 0.3895], ["O", 0.4103, 0.9321, 0.5372], ["O", 0.6533, 0.4632, 0.6615], ["Hf", 0.6905, 0.9455, 0.3046], ["Hf", 0.1669, 0.5151, 0.5592], ["O", 0.3593, 0.666, 0.5279], ["O", 0.8484, 0.9229, 0.279], ["O", 0.8819, 0.1756, 0.3245], ["Hf", 0.7145, 0.7617, 0.4103], ["O", 0.1685, 0.5128, 0.3073], ["O", 0.79, 0.4687, 0.7585], ["Hf", 0.4672, 0.1244, 0.548], ["O", 0.5001, 0.1768, 0.6464], ["Hf", 0.7924, 0.634, 0.7007], ["Hf", 0.9711, 0.6603, 0.5157], ["O", 0.7338, 0.4451, 0.8867], ["Hf", 0.8062, 0.12, 0.7298], ["N", 0.5299, 0.3697, 0.7791], ["Hf", 0.746, 0.245, 0.3028], ["O", 0.9827, 0.6503, 0.6983], ["Hf", 0.2957, 0.1156, 0.668], ["O", 0.6142, 0.7466, 0.4836], ["O", 0.1473, 0.8796, 0.3638], ["N", 0.8884, 0.4714, 0.2872], ["O", 0.8297, 0.4437, 0.4975], ["O", 0.5332, 0.7535, 0.2971], ["O", 0.5814, 0.4204, 0.3976], ["O", 0.9763, 0.5739, 0.3868], ["O", 0.6148, 0.3498, 0.3007], ["Hf", 0.6254, 0.8039, 0.7832], ["O", 0.2776, 0.42, 0.5977], ["Hf", 0.1641, 0.0023, 0.4334], ["O", 0.3861, 0.3542, 0.6818], ["Hf", 0.2953, 0.7871, 0.4819], ["Hf", 0.6284, 0.3945, 0.4762], ["O", 0.7798, 0.6419, 0.4789], ["O", 0.0826, 0.1086, 0.3431], ["O", 0.1639, 0.7101, 0.565], ["Hf", 0.0856, 0.6505, 0.3174], ["O", 0.5112, 0.6119, 0.3949], ["Hf", 0.9482, 0.3953, 0.4365], ["N", 0.5653, 0.1936, 0.4759], ["Hf", 0.2237, 0.2412, 0.5227], ["Hf", 0.9881, 0.9817, 0.6178], ["O", 0.6123, 0.3714, 0.563], ["Hf", 0.7883, 0.3741, 0.5965], ["Hf", 0.3698, 0.6257, 0.341], ["O", 0.1416, 0.9274, 0.6389], ["O", 0.6029, 0.9191, 0.7052], ["O", 0.3283, 0.4019, 0.327], ["O", 0.2069, 0.4088, 0.4957], ["Hf", 0.5998, 0.2851, 0.7175], ["Hf", 0.444, 0.9438, 0.7395], ["O", 0.0345, 0.1404, 0.5648], ["O", 0.8881, 0.2947, 0.7871], ["N", 0.8392, 0.1704, 0.4655], ["Hf", 0.9722, 0.4611, 0.73], ["O", 0.4132, 0.9342, 0.423], ["Hf", 0.6661, 0.8248, 0.6511], ["O", 0.4632, 0.8286, 0.7972], ["O", 0.2869, 0.0995, 0.5007], ["O", 0.1326, 0.5318, 0.65], ["Hf", 0.4329, 0.297, 0.34], ["Hf", 0.9746, 0.8786, 0.3211], ["H", 0.8565, 0.4925, 0.251], ["H", 0.7902, 0.1162, 0.2173], ["H", 0.0332, 0.1517, 0.2257], ["H", 0.3937, 0.127, 0.2515], ["H", 0.7125, 0.3901, 0.9193], ["H", 0.1867, 0.5855, 0.7969], ["H", 0.9259, 0.7687, 0.7932], ["H", 0.8295, 0.2943, 0.8163]]}, "definitions": "The barrier for holes is the channel's valence edge less the insulator's, and that for electrons is the insulator's conduction edge less the channel's. By our own rule, the glass's valence edge passes over one filled level for every 20 anions, which in oxides usually puts it 0.2 to 0.7 eV under the highest, and with nitrogen can put it further. Its conduction edge passes over up to as many empty levels that are spread over fewer than ten atoms.", "run_times": ["r²SCAN and HSE06 on the channel in our DFT code, 2 runs (3 to 12 atoms): 8 to 30 s each on 16 vCPUs (AMD EPYC, Intel Xeon).", "melt, quench and vibrations of the glass with PET-MAD, 6 runs (99 atoms): 1,754 to 2,446 s each on 4 vCPUs (AMD EPYC).", "r²SCAN relaxation of the glass in our DFT code, 6 runs (99 atoms): 129 to 827 s each on 16 vCPUs (AMD EPYC, Intel Xeon).", "levels of the glass in our DFT code, once with HSE06 and twice with dielectric-dependent PBE0, 6 runs (99 atoms): 423 to 873 s each on 16 vCPUs (AMD EPYC, Intel Xeon).", "melt and quench of the film with PET-MAD, 16 runs (122 atoms): 1,343 to 2,650 s each on 4 vCPUs (AMD EPYC).", "relaxation of the sheet on the film with PET-MAD and D3, 16 runs (158 atoms): 455 to 1,662 s each on 4 vCPUs (AMD EPYC).", "r²SCAN+rVV10 relaxation of the stack in our DFT code, 16 runs (158 atoms): 114 to 162 s each on 16 vCPUs (AMD EPYC)."]}